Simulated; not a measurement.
{"formula": "MgGe2O5", "space_group": "P-1", "property": "point defect", "of": {"defect": "Li on Mg's site"}, "method": {"name": "HSE06 supercell at one k-point, with the atoms held where r²SCAN left them after a search in PBEsol, and corrected for its size", "program": "VASP 6.6.1, with our DFT code for the band gap and the permittivities, and pydefect 0.10.1 for the correction", "known_error": "Only two deep acceptors' levels were checked, which were 0.06 and 0.13 eV deeper than measured; it binds localised holes less deeply than our study in r²SCAN, by up to 2 eV in the widest gaps."}, "notes": ["Charges from +1 to −1 were calculated, in a supercell of 80 atoms whose images lie 9.6 Å apart. There, at one mean-value k-point, away from Γ, VASP relaxed nine defect structures with PBEsol, and then, with r²SCAN, the best at each charge that the defect held. A relaxation stops, often at its first step in the second functional, once it is predicted to gain under 4 meV more in the first or 8 meV in the second, and that gain is counted. One that runs out of steps may have up to 50 meV left. The size correction (after Kumagai and Oba) uses a static permittivity of 10.5 to 12.9 by axis.", "Only the nearest neighbours are listed, so longer bonds may be left out.", "The remaining notes are on the crystal's structure and ground state.", "The gap in r²SCAN is typically 20 to 30% too narrow, by our tests."], "caution": "Some of these results are doubtful; see the notes after them.", "values": {"host_band_gap_eV": 4.66, "stable_charges": [0, -1], "further_charges_may_be_stable": true, "transition_levels": [{"charges": "0/-1", "above_valence_band_eV": 0.94, "below_conduction_band_eV": 3.72}]}, "structure": {"cell": {"a": 5.081, "b": 5.491, "c": 6.727, "alpha": 105.87, "beta": 97.64, "gamma": 111.55}, "sites": [["Mg", "2i", 0.3628, 0.7321, 0.2604], ["Ge", "1a", 0, 0, 0], ["Ge", "1b", 0, 0, 0.5], ["Ge", "2i", 0.3083, 0.678, 0.7593], ["O", "2i", 0.0087, 0.356, 0.1507], ["O", "2i", 0.1215, 0.9542, 0.2504], ["O", "2i", 0.2847, 0.8559, 0.5776], ["O", "2i", 0.3122, 0.359, 0.6218], ["O", "2i", 0.408, 0.1965, 0.0045]], "relaxed_in": "r²SCAN", "starting_structure": "a guess, made by putting other elements into another crystal's structure, and relaxing or resizing it with learned potentials"}, "ground_state": {"method": "r²SCAN", "program": "our DFT code", "energy_above_hull_meV_per_atom": 33, "magnetic_order": "none"}, "notes_on_the_results": {"notes": ["VASP then ran HSE06 on two of the defect's structures and on the perfect cell, with the atoms held. Those are the states that were stable in r²SCAN or might become so, and the hybrid hasn't tested any other charge. The valence-band top is the perfect cell's highest level, moved by r²SCAN's step from its k-point to the true top, and the gap of 4.7 eV is HSE06's by our DFT code.", "As the Fermi level rises through the gap, the defect's charge goes from 0 to −1. (0/−1) lies 0.94 eV above the valence-band top and 3.72 eV below the conduction-band bottom. No positive state was found to be stable in the gap (but no starting structure put a second hole into the first one's distortion).", "Counting from the valence-band top, the study from r²SCAN's energies, in the same gap, has (0/−1) at 1.42 eV. That study's energy at a charge of 0 isn't plain r²SCAN's, whose self-interaction tends to spread a carrier. The trapped hole's energy is taken from its orbital, as calculated in the same structure without that carrier.", "At a charge of −1, it has 6 O at 1.98 to 2.42 Å, where Mg had 6 O at 2.02 to 2.30 Å. At a charge of 0, with one unpaired electron and 75% of the atoms' spin on one O, it has 6 O at 1.92 to 2.40 Å, where Mg had 6 O at 2.02 to 2.30 Å.", "With self-interaction taken out, the study in r²SCAN traps a hole 1.42 eV from the valence-band top, at a charge of 0. Methods can differ by half an eV or more on such a carrier, even on one structure.", "HSE06 often makes so wide a gap too narrow, by a few tenths of an eV or, in the widest, by over 2 eV, so levels may lie further from one edge or both than is given, and one just inside the true gap may be missed.", "The remaining notes are on the crystal's structure and ground state.", "Learned potentials relaxed some other structures of this formula and put them higher, and DFT didn't calculate them, so one may still be lower."]}, "run_times": {"this_property": ["Our DFT code, r²SCAN single point (16 atoms, 60 k-points): 7 s on 4 vCPUs (AMD EPYC).", "Our DFT code, HSE06 single point with band energies (16 atoms, 48 k-points, bands at 1 k-point): 63 s on 16 vCPUs (AMD EPYC).", "Our DFT code, r²SCAN single point with band energies (16 atoms, 120 k-points, bands at 4 k-points): 7 s on 16 vCPUs (AMD EPYC).", "Our DFT code, r²SCAN DFPT Γ-point phonons, permittivity and Born charges with their ground state (16 atoms, 60 k-points, further k-points of its own for the field's response): 37 s on 16 vCPUs (AMD EPYC).", "pydefect, finite-size charge corrections, 20 runs: 2 to 4 s each on 4 vCPUs (AMD EPYC), summing to 54 s.", "Its runs, timed or not, include those on the perfect crystal, and the semilocal search for the defect's structures."]}}